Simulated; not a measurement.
{"formula": "Zr6O11", "space_group": "Pmm2", "property": "large polarons", "method": {"name": "r²SCAN, by Fröhlich's model and Feynman's solution of it, from the band masses, the Born charges and the vibrations at Γ", "program": "dft", "known_error": "In our tests on six simple semiconductors and halides, the electrons' coupling lay within 20% of the value that follows from measurements in five (listed by Devreese, arXiv:cond-mat/0004497) and was half of it in CuCl (whose measured phonon we took from memory), and holes, edges of d or f bands and compounds of Pb, Bi or Po weren't tested."}, "notes": ["Masses are in electron masses, at the polar phonons' energy from each band edge, and α is the Fröhlich coupling. The model leaves out short-range forces, which can trap a carrier whatever its α.", "Here k is in the reciprocal vectors of the cell that is given."], "caution": "Some of these results are doubtful; see the notes after them.", "structure": {"cell": {"a": 3.587, "b": 3.604, "c": 15.612}, "sites": [["Zr", "1a", 0, 0, 0], ["Zr", "1a", 0, 0, 0.3313], ["Zr", "1a", 0, 0, 0.6645], ["Zr", "1d", 0.5, 0.5, 0.1665], ["Zr", "1d", 0.5, 0.5, 0.4969], ["Zr", "1d", 0.5, 0.5, 0.8319], ["O", "1b", 0, 0.5, 0.0655], ["O", "1b", 0, 0.5, 0.2337], ["O", "1b", 0, 0.5, 0.3972], ["O", "1b", 0, 0.5, 0.5641], ["O", "1b", 0, 0.5, 0.7311], ["O", "1b", 0, 0.5, 0.8984], ["O", "1c", 0.5, 0, 0.1046], ["O", "1c", 0.5, 0, 0.4311], ["O", "1c", 0.5, 0, 0.5989], ["O", "1c", 0.5, 0, 0.7669], ["O", "1c", 0.5, 0, 0.9351]], "relaxed_in": "r²SCAN", "starting_structure": "a calculated one from the Alexandria database"}, "values": {"electron_frohlich_coupling": null, "electron_polaron_binding_meV": null, "electron_polaron_mass_m_e": null, "hole_frohlich_coupling": 3.64, "hole_polaron_binding_meV": 222, "hole_polaron_mass_m_e": null, "mean_longitudinal_polar_phonon_meV": 57}, "ground_state": {"method": "r²SCAN", "program": "dft", "energy_above_hull_meV_per_atom": 82, "magnetic_order": "none"}, "notes_on_the_results": {"notes": ["ε∞ is 6.63 and ε₀ is 68.4, and 1/ε∞ − 1/ε₀, as a mean over directions, is 0.135. The longitudinal polar modes that screen most lie between 24 and 86 meV. One mean stands for them only roughly.", "Electrons, at a point near k = (0.5, 0.33, 0): the conductivity mass is 1.6, and α uses ⟨√m⟩² = 2.5. Summed over the polar modes, α is 3.45, and with a mean phonon of 58 meV the length √(ħ/2mω) is 5.1 Å. The polaron is bound by 210 meV, and its mass is 4.9. With the band's anisotropy, the coupling is taken to add to the polaron's mass as α = 4.51 would in a round band. By direction and band, the masses run from about 1.1 to 110 or more, so one mass stands for them only roughly. So heavy a carrier, with so short a length, may really be a small polaron, which this model doesn't describe. None of these numbers for the electrons counts as a value, since in some directions their band turns back short of the energy at which its mass is fitted, which can make the conductivity mass several times too light.", "Holes, at the zone-boundary point k = (0, 0.5, 0.5): the conductivity mass is 1.8, and α uses ⟨√m⟩² = 2.8. Summed over the polar modes, α is 3.64, and with a mean phonon of 58 meV the length √(ħ/2mω) is 4.9 Å. The polaron is bound by 222 meV, and its mass is 12. With the band's anisotropy, the coupling is taken to add to the polaron's mass as α = 5.99 would in a round band. By direction and band, the masses run from about 0.68 to 38 or more, so one mass stands for them only roughly. The polaron's mass counts as no value, since at so strong a coupling it rises steeply with any error in α, and the carrier may trap itself.", "With so narrow a calculated gap, ε∞ and a light band's mass can be far off, and the polarons' values with them.", "The remaining notes are on the crystal's structure and ground state.", "Learned potentials relaxed some other structures of this formula and put them higher, and DFT didn't calculate them, so one may still be lower.", "At its size, the gap in r²SCAN is typically 20 to 40% too narrow, by our tests, and can be under half the real one."]}, "run_times": {"this_property": ["r²SCAN DFPT Γ-point phonons, permittivity and Born charges with their ground state (17 atoms, 140 k-points, further k-points of its own for the field's response): 8 s on one H100 GPU.", "r²SCAN DFPT Γ-point phonons with their ground state (17 atoms, 504 k-points): 2.5 min on 16 vCPUs (AMD EPYC).", "r²SCAN single point with band energies, 2 runs (17 atoms, 140 k-points): 10 s (bands at 56 k-points) and 17 s (bands at 204 k-points) on 16 vCPUs (AMD EPYC).", "r²SCAN single point with band energies (17 atoms, 140 k-points, bands at 1 k-point): 17 s on 4 vCPUs (AMD EPYC).", "Together these used 48 vCPU-minutes and 8 s of an H100."]}}